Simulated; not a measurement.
{"formula": "Ba2CuAgN", "space_group": "P2_1/m", "property": "plasma frequency and Fermi velocity", "method": {"name": "r²SCAN+rVV10", "program": "The DFT code and BoltzTraP2 26.3.1", "known_error": "In our tests on 28 metals, its plasma frequencies missed the measured ones by 13% in the median and were mostly too high, most of all in the magnets Fe and FeSn, at 1.7 and 2.6 times the measured."}, "notes": ["BoltzTraP2 interpolated the bands from 576 irreducible k-points. The sums over the Fermi surface are at 300 K, without spin–orbit coupling. The plasma frequency is Drude's, unscreened. All electrons are taken to have one mean free path λ, which isn't calculated. Correlations that make electrons heavier are left out."], "values": {"plasma_frequency_eV": 2.43, "rms_fermi_velocity_1e5_m_per_s": 4.76, "resistivity_times_mean_free_path_1e-16_ohm_m2": 42.4, "lowest_plasma_frequency_eV": 0.82, "highest_plasma_frequency_eV": 3.53, "resistivity_times_mean_free_path_along_best_axis_1e-16_ohm_m2": 23.7, "resistivity_times_mean_free_path_along_worst_axis_1e-16_ohm_m2": 292}, "structure": {"cell": {"a": 6.918, "b": 4.261, "c": 9.285, "beta": 109.7}, "sites": [["Ba", "2e", 0.1877, 0.25, 0.367], ["Ba", "2e", 0.2162, 0.25, 0.9693], ["Cu", "2e", 0.5369, 0.25, 0.7478], ["Ag", "2e", 0.6757, 0.25, 0.3096], ["N", "2e", 0.8216, 0.25, 0.8337]], "relaxed_in": "r²SCAN+rVV10", "starting_structure": "a calculated one from the Alexandria database"}, "ground_state": {"method": "r²SCAN+rVV10", "program": "dft", "energy_above_hull_meV_per_atom": 92, "magnetic_order": "none"}, "notes_on_the_results": {"notes": ["The plasma frequency is 3.53 eV along b, 2.14 along a and 0.82 normal to the ab plane, with a root mean square of 2.43. On their own k-mesh, these sums have 0.26 states per eV and atom at the Fermi level.", "The resistivity times λ is 23.7 × 10⁻¹⁶ Ω m² along b, 39.9 along a and 292 normal to the ab plane, with a harmonic mean of 42.4."]}, "run_times": {"this_property": ["r²SCAN+rVV10 single point with band energies, 5 runs (10 atoms, 168 k-points): from 11 s (bands at 88 k-points) to 23 s (bands at 320 k-points) on 16 vCPUs (AMD EPYC), summing to 86 s.", "BoltzTraP2, band interpolation and Boltzmann transport, 3 runs (10 atoms, 4 bands): from 2 s (88 irreducible k-points) to 5 s (216 irreducible k-points) on 4 vCPUs (Intel Xeon), summing to 10 s.", "Together these used 24 vCPU-minutes."]}}